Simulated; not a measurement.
{"formula": "YIrF6", "space_group": "R-3", "property": "point defect", "of": {"defect": "Cl on F's site"}, "method": {"name": "r²SCAN supercell at one k-point, searched from several starting structures in PBEsol, corrected for its size, and set against HSE06's band edges", "program": "VASP 6.6.1, with our DFT code for the band edges and the permittivity, and pydefect 0.10.1 for the correction"}, "notes": ["Charges from +2 to −2 were calculated, in a supercell of 48 atoms whose images lie 9.5 Å apart. There, at one mean-value k-point, away from Γ, VASP relaxed 15 defect structures with PBEsol, and then, with r²SCAN, the best at each charge that the defect held. A relaxation stops, often at its first step in the second functional, once it is predicted to gain under 4 meV more in the first or 8 meV in the second, and that gain is counted. One that runs out of steps may have up to 50 meV left. The size correction (after Kumagai and Oba) uses a static permittivity of 5.2 to 5.7 by axis.", "The band edges are HSE06's, by our DFT code, 4.5 eV apart. Aligned by the mean electrostatic potential, HSE06's valence-band top lies 1.02 eV below r²SCAN's, and its conduction-band bottom 0.69 eV above r²SCAN's, whose gap is 2.79 eV with the supercell's settings. These values leave out spin–orbit coupling, which narrows the ground state's gap by 0.36 eV. Unless it is said below, a deep level stays put while those edges move, so its depth changes by that edge's shift.", "An electron that might trap itself beside it wasn't sought. Only the nearest neighbours are listed, so longer bonds may be left out.", "The remaining notes are on the crystal's structure and ground state.", "In our tests on compounds of Rh, Ir, Pd, Pt or Au with oxygen or a halogen, the gap in r²SCAN was typically 30 to 50% narrower than HSE06's, which may itself be too wide.", "With spin–orbit coupling a gap in r²SCAN is usually too narrow, so it needn't be nearer the real one than the gap without."], "caution": "Some of these results are doubtful; see the notes after them.", "values": {"stable_charges": null, "transition_levels": null, "formation_energy_with_fermi_level_at_valence_band_top_eV": null, "formation_energy_with_fermi_level_in_mid_gap_eV": null}, "structure": {"cell": {"a": 5.279, "c": 14.838}, "sites": [["Y", "3a", 0, 0, 0], ["Ir", "3b", 0, 0, 0.5], ["F", "18f", 0.0193, 0.3719, 0.2474]], "relaxed_in": "r²SCAN", "starting_structure": "a calculated one from the Alexandria database"}, "ground_state": {"method": "r²SCAN", "program": "our DFT code", "energy_above_hull_meV_per_atom": 73, "magnetic_order": "none"}, "notes_on_the_results": {"notes": ["The defect's levels aren't settled, since at a charge of −2 a run didn't finish or didn't settle.", "The study goes on without counting those runs of the defect, so none of the numbers below is settled. That leaves no calculated state at a charge of −2, though one there may be stable. It may lie far lower, so any formation energy below may be far too high, and any charge beyond those that were calculated is a guess. As the Fermi level rises through the gap, the defect's charge goes from +1 to 0. (+1/0) lies 1.05 eV above the valence-band top and 3.44 eV below the conduction-band bottom: its hole traps itself on a single Ir (one with 1 Cl and 5 F neighbours). That comes from the closed shell's own orbital, counted from the band edge, which avoids the self-interaction that spreads such a carrier. This level moves with that edge, so HSE06's shift is no part of its depth. This study doesn't try the perfect crystal, which may trap a hole as deeply by itself.", "At a charge of 0, it has 1 Ir at 2.28 Å and 1 Y at 2.67 Å, where F had 1 Ir at 2.01 Å and 1 Y at 2.18 Å, and lies 0.5 Å off the site. At a charge of +1 the defect has the trapped hole. 80% of its orbital is on one Ir. The Ir's 5 bonds to F, of 2.02 to 2.05 Å, shorten by between 0.03 and 0.09 Å, and its bond to Cl, of 2.28 Å, shortens by 0.01 Å.", "Formation energy, not settled: 1.12 eV with the Fermi level in mid-gap (0.07 eV at the valence-band top and 1.12 eV at the conduction-band bottom), under the conditions of growth that favour the defect most, with chemical potentials, counted from the elements at 0 K, of −1.20 eV for Cl and −2.06 eV for F, in equilibrium with Cl₂ gas at 1000 K and 1 bar, elemental Ir, solid YF₃ from the Materials Project and solid YIrF₇ (structure by analogy). These energies put the crystal 73 meV per atom above its competing phases of other formulas, so it is taken as level with them, which narrows the chemical potentials' range or fixes them.", "At a charge of +1 the defect can capture an electron from the conduction-band bottom, which frees 3.44 eV. Its luminescence isn't settled, since its levels aren't, so these numbers are only for information. The atoms then move, by 3.1 amu^½ Å in mass-weighted distance, and give 1.13 eV to phonons, so the emission peaks at 2.32 eV. Of that relaxation, 0.43 eV is the correction for the cell's size, mostly for the ions' polarisation beyond it. The motion and its forces are only those within the cell. By the forces that set off that motion, the phonons' mean energy is 70 meV, and so the Huang–Rhys factor is 16. That makes the band 0.66 eV wide at half its height in the cold, and 0.71 eV at 300 K. The two states' parabolas cross 1.2 eV up, which is the classical barrier to capture without light. Any error in HSE06's gap passes into these energies.", "At a charge of −2 at least one starting structure didn't settle, or rearranged the whole cell, and is left out."], "on_the_method": {"known_error": "This sort of defect wasn't checked systematically, but donors' levels deeper than 0.1 eV were 0.4 eV from measured ones on average, and anion vacancies' 0.6 eV; formation energies were 0.5 eV off for Schottky and Frenkel pairs, nearly all in halides, and a like calculation of neutral oxygen vacancies was 0.8 eV off."}}, "run_times": {"this_property": ["Our DFT code, r²SCAN single point (8 atoms, 98 k-points): 5 s on 4 vCPUs (AMD EPYC).", "Our DFT code, HSE06 single point with band energies (8 atoms, 98 k-points, bands at 3 k-points): 31 s on 16 vCPUs (AMD EPYC).", "Our DFT code, r²SCAN single point with band energies (8 atoms, 196 k-points, bands at 4 k-points): 7 s on 4 vCPUs (AMD EPYC).", "Our DFT code, r²SCAN DFPT Γ-point phonons, permittivity and Born charges with their ground state (8 atoms, 5×5×5 k-mesh, further k-points of its own for the field's response): 17 s on 16 vCPUs (AMD EPYC).", "pydefect, finite-size charge corrections, 14 runs: 2 to 3 s each on 4 vCPUs (AMD EPYC), summing to 35 s.", "Its runs, timed or not, include those on the perfect crystal, and any on an element, but not those behind its hull of competing phases."]}}